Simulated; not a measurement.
{"property": "capture of carriers at a defect's level", "host": "monoclinic HfO₂", "formula": "HfO2", "space_group": "P2_1/c", "defect": "Mn on a site of Hf", "symbol": "Mn_Hf", "level": "(-1/-2)", "series": ["Capture at the levels of Mn_Hf in monoclinic HfO₂", "Capture at the (-1/-2) level of Mn_Hf in monoclinic HfO₂, alone and with a neighbouring defect", "Capture at the (-1/-2) level of defects on a site of Hf in monoclinic HfO₂", "Capture at the (-1/-2) level of Mn on a cation's site, in several hosts"], "method": "Every value is calculated by DFT, and not measured, in our plane-wave PAW DFT code. Each is under its method's name: the screened hybrid HSE06; DD-r²SCAN, which is r²SCAN with a share of 1/ε∞ = 0.22 of unscreened exact exchange; the middle-range hybrid HISS; or plain r²SCAN, whose gap is too narrow. The cell has 144 sites, on r²SCAN's lattice, with one mean-value k-point and smooth cutoffs centred on 510 eV (HSE06 and HISS) and 540 eV (DD-r²SCAN and r²SCAN). Each charge's start came from a search of many sites, shapes and spins in r²SCAN and HSE06. HSE06 relaxed those starts. To find two states that a downhill path joins, one charge's structure is then given the other charge and relaxed. Each method relaxed both states at those spins, and followed each along the line through the minima, with closed shells kept unpolarised. Lower electronic states were searched for at both minima's structures, and not at the other points. The points take a looser SCF tolerance than the default, which moved a test's energy by under 0.2 meV. Where the carrier leaves its orbital on the defect, the difference of the two curves is extended as a straight line. Levels have Kumagai and Oba's correction (Phys. Rev. B 89, 195205), and count from that method's own band edges. The ions beyond the cell are added, as a second vibration that a point charge displaces, to the relaxation energies, Huang–Rhys factors, light, barriers and cross-sections. Cross-sections follow Alkauskas, Yan and Van de Walle (Phys. Rev. B 90, 075202), on each method's anharmonic curves. All take HSE06's electron–phonon coupling with the bands within 26 meV of the edge, uncorrected for the cell's charge, and a point charge's Sommerfeld factor at HSE06's harmonic mean mass. That analysis is by our own code. There is no spin–orbit coupling, dispersion term, vibrational entropy or narrowing of the gap by vibrations.", "lab_check": {"result": "This kind missed most of the marks that were set before it was compared with measurements. Only its levels passed. The figures are HSE06's, mostly for Si, Ge and GaN, and no gate oxide or silicon nitride was checked.", "levels": "Passed in HSE06 and DD-r²SCAN, and missed in the other two. 55 of 57 were found, and missed by 0.13 eV on average (10% of the gap), and by up to 0.67. DD-r²SCAN's missed by 0.13, HISS's by 0.18 and r²SCAN's by 0.28. Differences within a host missed by 0.14 eV, which is 90% of their mean size, though those over 0.2 eV had the right sign in 93% of pairs. The only three in oxides (Ga₂O₃ and ZnO) were all about 0.4 eV too shallow (34 to 71% of their depth). HSE06's gaps of GaN and AlN are 8% too narrow, and the other hybrids' 5 to 16% too wide. Oxides' gaps may be further off.", "relaxation_energies": "Missed. 20 were too large by 0.17 eV on average (53% of the measured mean), as an offset and not a factor, and the other hybrids' were larger still. In GaN about 0.07 eV of that comes from how the measured ones are defined. Changes within a host were good to 28%, and those over 0.1 eV had the right sign in 96% of pairs. Ten phonon energies were 37% too low, largely as they leave out the ions beyond the cell.", "light": "Missed. All 16 energies were too low, by 0.45 eV on average (17%; DD-r²SCAN's missed by 12% and HISS's by 11%) and by up to 1.3 in ZnO, though changes over 0.2 eV within a host all had the right sign. Ten widths in GaN were within 11% on average, but their order was unreliable.", "cross_sections": "Missed badly. 30 of 44 got a value. The 16 that release under three times their relaxation energy were off by a median factor of 10, and by up to 10⁵. The other 14 were off by a median factor of about 6,000, and by up to 10¹⁰ or more, nearly all too low, as were all 7 at attractive centres.", "barriers": "Missed. The cross-sections' own had a value for only 11, which missed by 0.02 eV on average, or as much as their size. Of the 16 classical barriers on the curves, 8 were under 0.1 eV, and the rest were 0.12 to 2.3 eV. So a high barrier or a small cross-section here doesn't show that the real capture is slow."}, "known_error": "A random sample, of 69 levels of 25 defects, was repeated in HSE06 in a cell about twice as large, at one k-point. In gaps over 2 eV the levels moved by 0.3% of the gap on average, the relaxation energies by 1.5% of their mean and the barriers by 5% of theirs. In narrower gaps those were 1.3%, 7% and 27%, the last mostly in a few cases. Cross-sections typically moved under twofold, but at worst by over 10⁵ (in Ge). By the later, fuller set of those repeats, about one in nine distances between the minima, and one in seven Huang–Rhys factors, moved by 10% or more. Searching 26 crossings in all coordinates changed their barriers by about 20% of their mean, and lowered 5 by over 0.1 eV. In a small cell, VASP's HSE06 repeated 172 sums of the two relaxation energies to 0.3% of their mean in the wider gaps, and to 0.5% in the narrower. In one more it ended in another electronic state, and was 55% higher. A barrier that rests on an extended curve is rough. Searching 47 defects again, with three times the random moves, found a state that was over 0.1 eV lower at 5 of their 154 stable charges (3%), all in oxides.", "definitions": "Q is the mass-weighted distance along the straight line from the higher charge's minimum (x = 0) to the lower's (x = 1). A charge's relaxation energy is its energy at the other's structure above its own minimum. Its phonon energy is from the cell's curvature along Q about that minimum, and its Huang–Rhys factor counts the phonons in its relaxation. A barrier on the curves is the least classical energy at which the two states meet, with the carrier at its band's edge. Tunnelling or a crossing off the line can make a real activation energy far lower, and a repulsive centre's field adds to it. Marcus's is (released − λ)²/4λ, for the mean relaxation energy λ, where the two are within twofold. A capture is inverted if it releases more than the final charge's relaxation energy. Light's energies are vertical ones, between the level and that band's edge. They're given where they lie in the gap and both charges keep the carrier on the defect, and don't show that it glows. A width is at half height, for a Gaussian. It takes one vibration along the line for all those in the cell, and so is narrower than they would give wherever soft and stiff ones both take part. A cross-section is for direct capture by many phonons alone, into one final structure, and is the coefficient over √(3kT/m), with the density-of-states mass. It leaves out capture through excited or hydrogen-like states, other vibrations, Auger capture and light, so a real one can be far larger. The carrier is taken to be in its band, though many oxides trap holes by themselves. A host's atom between the sites, with an empty site beside it, has sometimes just swung aside by about 1 Å, with its bonds whole. A small v is a vacancy.", "notes_with_values_in_HSE06_unless_they_name_another_method": ["In this host HSE06 traps a hole with no defect, about 0.11 eV from its band's edge. So a defect binds one only by as much as its level is deeper than that.", "Some of these results are doubtful; see the notes after them."], "band_gap_eV": {"HSE06": 5.72, "DD-r²SCAN": 6.58, "HISS": 6.58, "r²SCAN": 4.59}, "level_above_valence_band_eV": {"HSE06": 2.86, "DD-r²SCAN": 3.15, "HISS": 3.21, "r²SCAN": 2.44}, "distance_between_the_minima_u½Å": {"HSE06": 2.84, "DD-r²SCAN": 2.84, "HISS": 2.86, "r²SCAN": 2.72}, "longest_move_of_an_atom_Å": {"HSE06": 0.24, "DD-r²SCAN": 0.24, "HISS": 0.24, "r²SCAN": 0.24}, "part_of_each_relaxation_energy_from_ions_beyond_the_cell_eV": 0.28, "states": [{"charge": -1, "net_spin_μB": 4, "structure_in_HSE06": "One Mn lies on a 7-fold site of Hf, with 6 O at 1.87 to 2.25 Å.", "relaxation_energy_eV": {"HSE06": 1.39, "DD-r²SCAN": 1.42, "HISS": 1.54, "r²SCAN": 1.21}, "phonon_energy_meV": {"HSE06": 40, "DD-r²SCAN": 41, "HISS": 43, "r²SCAN": 38}, "Huang_Rhys_factor": {"HSE06": 31.0, "DD-r²SCAN": 31.0, "HISS": 33.0, "r²SCAN": 28.0}}, {"charge": -2, "net_spin_μB": 5, "structure_in_HSE06": "One Mn lies on a 7-fold site of Hf, with 7 O at 2.08 to 2.43 Å.", "relaxation_energy_eV": {"HSE06": 1.6, "DD-r²SCAN": 1.65, "HISS": 1.76, "r²SCAN": 1.39}, "phonon_energy_meV": {"HSE06": 34, "DD-r²SCAN": 35, "HISS": 36, "r²SCAN": 33}, "Huang_Rhys_factor": {"HSE06": 42.0, "DD-r²SCAN": 43.0, "HISS": 45.0, "r²SCAN": 37.0}}], "electron_capture": {"reaction": "Mn_Hf(-1) + e⁻ → Mn_Hf(-2)", "centre": "repulsive", "energy_released_eV": {"HSE06": 2.86, "DD-r²SCAN": 3.43, "HISS": 3.37, "r²SCAN": 2.15}, "barrier_rests_on_an_extended_curve_in": "r²SCAN", "Marcus's_barrier_eV": {"HSE06": 0.31, "DD-r²SCAN": 0.59, "HISS": 0.45, "r²SCAN": 0.14}, "emitted_light_eV": {"HSE06": 1.26, "DD-r²SCAN": 1.79, "HISS": 1.61, "r²SCAN": 0.76}, "its_width_at_0_K_eV": {"HSE06": 0.65, "DD-r²SCAN": 0.67, "HISS": 0.7, "r²SCAN": 0.6}, "absorbed_light_that_frees_the_carrier_eV": {"HSE06": 4.26, "DD-r²SCAN": 4.86, "HISS": 4.91, "r²SCAN": 3.36}, "direct_multiphonon_cross_section_at_300_K_cm²": {"HSE06": 1.1e-20, "DD-r²SCAN": 5e-23, "HISS": 7.1e-22, "r²SCAN": 3.5e-19}, "its_range_among_the_hybrids_in_decades": 2.3, "in_HSE06": {"coupling_eV_per_u½Å": 0.006, "coupling_taken_at": "Mn_Hf(-2)", "Sommerfeld_factor_at_300_K": 0.009, "coefficient_at_300_K_cm³_per_s": 1e-13, "cross_section_cm²": {"150 K": 7.9e-22, "450 K": 6.5e-20}, "its_activation_energy_near_300_K_eV": 0.11}}, "hole_capture": {"reaction": "Mn_Hf(-2) + h⁺ → Mn_Hf(-1)", "centre": "attractive", "energy_released_eV": {"HSE06": 2.86, "DD-r²SCAN": 3.15, "HISS": 3.21, "r²SCAN": 2.44}, "barrier_rests_on_an_extended_curve_in": "r²SCAN", "barrier_on_the_curves_eV": {"HSE06": "not found, as the level stops moving", "DD-r²SCAN": "not found, as the level stops moving", "HISS": "not found, as the level stops moving"}, "Marcus's_barrier_eV": {"HSE06": 0.31, "DD-r²SCAN": 0.42, "HISS": 0.37, "r²SCAN": 0.25}, "emitted_light_eV": {"HSE06": 1.46, "DD-r²SCAN": 1.72, "HISS": 1.67, "r²SCAN": 1.22}, "its_width_at_0_K_eV": {"HSE06": 0.5, "DD-r²SCAN": 0.51, "HISS": 0.53, "r²SCAN": 0.48}, "absorbed_light_that_frees_the_carrier_eV": {"HSE06": 4.46, "DD-r²SCAN": 4.79, "HISS": 4.97, "r²SCAN": 3.83}, "doubts_on_the_cross_section": "An attractive centre often captures much faster through its hydrogen-like states.", "direct_multiphonon_cross_section_at_300_K_cm²": {"r²SCAN": 3.6e-18}, "in_HSE06": {"coupling_eV_per_u½Å": 0.015, "coupling_taken_at": "Mn_Hf(-1)", "Sommerfeld_factor_at_300_K": 30.0}}, "agreement_between_methods": {"the_level_lies": {"in the gap's lower half": "HSE06, DD-r²SCAN and HISS", "in the gap's upper half": "r²SCAN"}, "the_electron's_capture_is": {"inverted": "HSE06, DD-r²SCAN, HISS and r²SCAN"}, "the_hole's_capture_is": {"inverted": "HSE06, DD-r²SCAN, HISS and r²SCAN"}, "range_of_λ_among_the_hybrids_as_percent_of_its_mean": 10}, "atoms_in_HSE06": {"orbital_that_takes_the_carrier": "By Löwdin's projections at x = 0.5 and one k-point, which can make like atoms differ, it has 54% on Mn1 (mostly d), 14% on O1 (mostly p), 11% on O2 (mostly p), 6% on O3 (mostly p) and 5% on O5 (mostly p), and 1% on the half of the atoms that is furthest from the defect.", "bonds_and_near_distances_that_change_most_Å_from_-1_to_-2": ["O2–Mn1 1.927 → 2.234", "O7–Mn1 2.720 → 2.434", "O3–Mn1 2.091 → 2.340", "O1–Mn1 1.874 → 2.080", "Hf2–O5 2.300 → 2.163", "Hf1–O8 2.140 → 2.230"], "columns": "atom | place at x = 0, in Å from the defect's middle | move to x = 1, in Å | moments at x = 0 and 1, in μB | Bader charges likewise", "nearest_atoms": ["Mn1 | 0.00 0.00 0.00 | -0.06 0.05 -0.20 | 3.73 4.56 | 1.90 1.56", "O1 | 1.59 -0.99 0.09 | 0.11 -0.03 0.01 | 0.02 0.06 | -1.28 -1.35", "O2 | 0.65 0.72 1.66 | 0.00 0.04 0.13 | 0.01 0.05 | -1.28 -1.35", "O3 | -1.60 1.13 0.72 | -0.16 0.12 0.13 | 0.01 0.04 | -1.38 -1.41", "O4 | 1.04 1.62 -0.94 | 0.02 0.05 0.00 | 0.07 0.06 | -1.34 -1.35", "O5 | -0.76 -1.29 -1.55 | -0.04 -0.14 -0.13 | 0.01 0.04 | -1.38 -1.40", "O6 | -1.25 -1.54 1.06 | -0.01 0.01 -0.03 | 0.05 0.03 | -1.39 -1.39", "O7 | -1.36 1.27 -1.99 | 0.03 -0.06 0.06 | 0.01 0.03 | -1.38 -1.40", "Hf1 | 2.37 -0.35 1.97 | -0.06 0.01 -0.03 | 0.01 0.01 | 2.76 2.76", "Hf2 | 0.31 -2.90 -2.79 | -0.01 -0.01 -0.01 | 0.00 0.01 | 2.77 2.77", "O8 | 3.91 -1.46 0.99 | 0.08 0.00 0.01 | 0.00 0.00 | -1.41 -1.42"]}, "curves_in_HSE06": {"columns": "x | Q in u½Å | the cell's energy in eV above its own minimum, of Mn_Hf(-1) | of Mn_Hf(-2). Brackets mark a point that the curve leaves out, as one charge's electrons are changing their state there or before it, and a dash one that wasn't obtained.", "points": ["-1.09 | -3.08 | 2.634 | –", "-0.83 | -2.37 | 1.431 | (4.583)", "-0.58 | -1.64 | 0.630 | 3.625", "-0.32 | -0.90 | 0.175 | 2.431", "0.00 | 0.00 | 0.000 | 1.321", "0.25 | 0.71 | 0.091 | 0.709", "0.50 | 1.42 | 0.334 | 0.301", "0.75 | 2.13 | 0.690 | 0.072", "1.00 | 2.84 | 1.109 | 0.000", "1.35 | 3.82 | 1.702 | 0.126", "1.76 | 5.00 | (2.515) | 0.583", "2.19 | 6.23 | – | 1.394", "2.65 | 7.51 | – | 2.612"]}, "host_crystal": {"primitive_cell_Å": ["5.1136 0.0000 -0.0068", "0.0000 5.1816 0.0000", "-0.8647 0.0000 5.2237"], "supercell_matrix": [[-1, 2, -1], [1, 2, 1], [2, -1, -1]], "nearest_image_Å": 12.4, "means_over_directions_in_r²SCAN": {"optical_permittivity": 4.55, "static_permittivity": 17.6, "mean_longitudinal_optical_phonon_meV": 83}, "masses_of_one_band_and_valley_in_HSE06": {"electron": {"density_of_states": 1.6, "harmonic_mean": 1.3}, "hole": {"density_of_states": 3.1, "harmonic_mean": 2.7}}}, "notes_on_the_results": {"notes_with_values_in_HSE06_unless_they_name_another_method": ["In HSE06, DD-r²SCAN and HISS the level stops moving along the line before it reaches the valence band. An excited state, which an extended curve may follow, or other motions could still take it there, so this doesn't show that holes are captured slowly."]}, "run_times": ["HSE06 relaxation and search for lower electronic states in our DFT code (144 atoms): 39 s on one H100.", "HSE06 relaxation and search for lower electronic states in our DFT code, 2 runs (144 atoms): 32 to 48 s each on one H200.", "HSE06 in our DFT code: both charges' relaxations, the points of both curves, and the searches for lower electronic states (144 atoms): 325 s on one H200.", "HSE06 relaxation of the perfect supercell, and band edges in the primitive cell, in our DFT code (144 atoms): 19 s on one H200.", "HSE06 electron–phonon couplings with the band edges in our DFT code (144 atoms): 196 s on one H200.", "DD-r²SCAN in our DFT code: both charges' relaxations, the points of both curves, and the searches for lower electronic states (144 atoms): 334 s on one H200.", "DD-r²SCAN relaxation of the perfect supercell, and band edges in the primitive cell, in our DFT code (144 atoms): 17 s on one H200.", "HISS in our DFT code: both charges' relaxations, the points of both curves, and the searches for lower electronic states (144 atoms): 345 s on one H200.", "HISS relaxation of the perfect supercell, and band edges in the primitive cell, in our DFT code (144 atoms): 49 s on one H200.", "r²SCAN in our DFT code: both charges' relaxations, the points of both curves, and the searches for lower electronic states (144 atoms): 1,339 s on 32 vCPUs (Intel Xeon).", "r²SCAN relaxation of the perfect supercell, and band edges in the primitive cell, in our DFT code (144 atoms): 20 s on 32 vCPUs (AMD EPYC)."]}